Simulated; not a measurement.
{"formula": "BaIn2Sn", "space_group": "P2_1/m", "property": "relaxed structure and formation energy", "method": {"name": "r²SCAN", "program": "dft", "known_error": "On alloys and other crystals with few anions or none in our tests, it missed measured formation enthalpies by 0.05 eV per atom and volumes by 1.5% on average. Its competing phases and elements may have used any of our builds. Put on one zero, their energies agreed within 0.13 meV per atom in nine of ten, but about one magnetic run in fifty ended in another state."}, "notes": ["The values with spin–orbit coupling rest on a further run, with no atom moved. All the others leave it out.", "The hull is built from a list of measured and predicted phases of these elements, in the same method. Most of those were relaxed by a learned potential and then loosely by DFT, which in a few left the potential's cell as it was.", "The states at the Fermi level are averaged over about 0.1 eV.", "A label such as In1 counts that element's sites, in the structure's order.", "The formation energy is relative to bcc Ba, tetragonal In and grey Sn.", "Our list of phases has no other structure of this formula, so none was compared.", "r²SCAN puts grey tin, the reference for Sn, about 0.1 eV per atom too far below white tin, the metal (against the real difference in Mehl et al., arXiv:2010.07168). So a metal's formation energy can be about 0.1 eV too high for each Sn atom, as our fit to measured intermetallics also finds, with a wide scatter. That changes its energy above the hull only where elemental Sn is a competing phase."], "structure": {"cell": {"a": 5.368, "b": 4.927, "c": 10.312, "beta": 103.97}, "sites": [["Ba", "2e", 0.1018, 0.25, 0.215], ["In", "2e", 0.5469, 0.25, 0.9422], ["In", "2e", 0.7476, 0.25, 0.5103], ["Sn", "2e", 0.3207, 0.25, 0.6578]], "relaxed_in": "r²SCAN", "before_relaxation": {"source": "a calculated one from the Alexandria database", "space_group": "P2_1/m", "cell": {"a": 5.389, "b": 4.943, "c": 10.441, "beta": 103.65}, "sites": [["Ba", "2e", 0.1031, 0.25, 0.2163], ["In", "2e", 0.5601, 0.25, 0.9437], ["In", "2e", 0.7476, 0.25, 0.5117], ["Sn", "2e", 0.3214, 0.25, 0.661]]}}, "values": {"formation_energy_eV_per_atom": -0.527, "energy_above_hull_meV_per_atom": 55, "cohesive_energy_eV_per_atom": 3.05, "band_gap_eV": 0.0, "states_at_fermi_level_per_eV_per_atom": 0.36, "unenhanced_sommerfeld_coefficient_mJ_per_K2_per_mol_of_atoms": 0.86, "density_g_per_cm3": 6.09, "volume_Å3_per_atom": 33.09, "magnetic_order": "none", "formation_energy_with_spin_orbit_eV_per_atom": -0.53, "band_gap_with_spin_orbit_eV": 0.0, "states_at_fermi_level_with_spin_orbit_per_eV_per_atom": 0.36, "dimensions_of_bonding": 3, "is_polar": false, "nearest_neighbours_Å": {"In–In": 2.83, "In–Sn": 2.89, "Ba–In": 3.57}, "neighbours": {"Ba": "8 In at 3.57 to 4.11 Å and 4 Sn (2 at 3.79 and 2 at 3.93 Å) [1 more Sn at 4.43 Å]", "In1": "2 In at 2.83 Å, 1 Sn at 2.89 Å and 4 Ba (1 at 3.57, 2 at 3.71 and 1 at 4.11 Å)", "In2": "4 Sn (2 at 2.98, 1 at 3.04 and 1 at 3.09 Å), 4 In (2 at 3.59 and 2 at 3.71 Å) and 4 Ba (2 at 3.69, 1 at 3.96 and 1 at 4.02 Å)", "Sn": "5 In at 2.89 to 3.09 Å and 4 Ba (2 at 3.79 and 2 at 3.93 Å) [1 more Ba at 4.43 Å]"}, "lowest_mixture_of_other_formulas": [{"formula": "BaIn4", "space_group": "I4/mmm", "share_of_atoms": 0.625, "formation_energy_eV_per_atom": -0.513, "structure_is_from": "the Materials Project"}, {"formula": "BaSn2", "space_group": "P-3m1", "share_of_atoms": 0.375, "formation_energy_eV_per_atom": -0.696, "structure_is_from": "the Materials Project"}], "energy_above_that_mixture_meV_per_atom": 55}, "notes_on_the_results": {"notes": ["DFT reaches this structure both by itself and after a learned potential has taken the relaxation's first steps. No distortion of lower symmetry was looked for, except any that an order of spins or orbitals brings, so the crystal may be unstable against one.", "No moments survive from a start with parallel spins."]}, "run_times": {"relaxation_and_ground_state": ["The learned potential PET-MAD, first guess at the structure, which DFT may not use (8 atoms): 12 s on 4 vCPUs (AMD EPYC).", "r²SCAN single point, 3 runs (8 atoms): from 13 s to 18 s (both of those: 40 k-points, spin-polarised) on 4 vCPUs (AMD EPYC), summing to 44 s.", "r²SCAN single point, 2 runs (8 atoms): 8 s (140 k-points, spin-polarised, light settings) and 12 s (324 k-points) on 16 vCPUs (AMD EPYC).", "r²SCAN relaxation (8 atoms, 144 k-points, 6 steps): 13 s on 16 vCPUs (AMD EPYC).", "r²SCAN relaxation (8 atoms, 60 k-points, 6 steps): 20 s on 4 vCPUs (AMD EPYC).", "r²SCAN single point with band energies (8 atoms, 168 k-points, bands at 226 k-points): 12 s on 16 vCPUs (AMD EPYC).", "r²SCAN single point with density of states (8 atoms, 80 k-points, 640-point k-mesh for the density of states): 9 s on 16 vCPUs (AMD EPYC).", "r²SCAN+SOC single point with density of states (8 atoms, 80 k-points, 640-point k-mesh for the density of states): 43 s on 16 vCPUs (AMD EPYC).", "Together these used 31 vCPU-minutes."]}}